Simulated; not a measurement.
{"formula": "Bi2ZrF11", "space_group": "Ibam", "property": "phonon spectrum", "method": {"name": "harmonic phonons by finite displacements in r²SCAN", "program": "Our DFT code for the forces and phonopy 4.13 for the interpolation, with our own scripts for the force constants and sums", "known_error": "In our tests of r²SCAN, 11 of 136 crystals with a measured structure had an imaginary mode, and in 7 crystals whose lowest mode was at 20i to 73i cm⁻¹, VASP's lay within 9 cm⁻¹ of it."}, "notes": ["The force constants are from frozen waves at 5 distinct wavevectors, on a superlattice that is at least 16 Å across.", "The electrons are smeared by 0.15 eV, which weakens any anomaly that comes from the Fermi surface.", "The zone's boundary is listed only where a wave doubles the cell.", "In a metal an imaginary mode can depend on the functional: in our test on a compound without moments, one of about 70i cm⁻¹ in r²SCAN was a real 75 in PBEsol.", "The k-points can move a metal's low modes far: in our tests a denser mesh raised one by half in one metal, and made a large imaginary one real in another.", "The dispersion's lines are in the reciprocal axes of the conventional cell, and run from Γ up to the wave that doubles the primitive cell. A point with * is interpolated, which is least sure for the lowest branches, and can make a real mode imaginary. A mode with * that lies below the lowest calculated one may be the interpolation's own error.", "A negative frequency is an imaginary one.", "Wavevectors q are in the reciprocal axes of the conventional cell.", "The vibrations are calculated without spin–orbit coupling, which can shift them with such heavy atoms."], "caution": "Some of these results are doubtful; see the notes after them.", "values": {"has_imaginary_modes": true, "most_imaginary_frequency_cm-1": -195, "most_imaginary_at": "Γ", "highest_frequency_cm-1": 574, "optical_frequencies_at_gamma_cm-1": [-195, -73, -62, -57, -37, 15, 18, 69, 71, 77, 85, 87, 90, 94, 98, 104, 111, 115, 124, 126, 128, 129, 132, 132, 135, 139, 139, 140, 142, 156, 157, 161, 162, 169, 174, 180, 182, 189, 206, 212, 213, 223, 224, 232, 236, 238, 249, 251, 252, 252, 262, 263, 273, 275, 278, 280, 281, 281, 287, 311, 314, 321, 324, 330, 334, 334, 342, 346, 351, 361, 366, 370, 372, 401, 404, 420, 433, 442, 467, 563, 574], "frequencies_at_zone_boundary_cm-1": {"q = (0, 0, 1)": [-176, -61, -59, -52, -32, 44, 45, 61, 63, 64, 65, 81, 81, 83, 87, 92, 95, 98, 103, 107, 108, 124, 125, 127, 130, 134, 135, 141, 142, 146, 152, 158, 159, 161, 173, 176, 186, 187, 189, 189, 191, 195, 196, 216, 218, 223, 228, 234, 242, 242, 243, 244, 245, 258, 264, 267, 267, 270, 273, 280, 281, 288, 296, 309, 310, 316, 321, 329, 337, 340, 342, 364, 369, 373, 375, 396, 401, 406, 423, 430, 442, 471, 555, 558], "q = (0, 1/2, 1/2)": [-171, -171, -65, -65, 28, 28, 44, 44, 62, 62, 68, 68, 80, 80, 89, 89, 101, 101, 116, 116, 117, 117, 120, 120, 131, 131, 133, 133, 144, 144, 154, 154, 162, 162, 165, 165, 168, 168, 190, 190, 198, 198, 211, 211, 216, 216, 233, 233, 241, 241, 247, 247, 254, 254, 268, 268, 273, 273, 276, 276, 283, 283, 300, 300, 330, 330, 333, 333, 336, 336, 340, 340, 369, 369, 382, 382, 393, 393, 432, 432, 453, 453, 563, 563], "q = (1/2, 1/2, 0)": [-158, -122, -60, -50, 13, 16, 18, 33, 58, 67, 67, 76, 81, 86, 88, 93, 101, 101, 105, 108, 111, 116, 118, 118, 129, 130, 131, 141, 142, 146, 152, 155, 156, 162, 163, 165, 171, 174, 183, 189, 194, 196, 198, 204, 208, 224, 228, 234, 236, 240, 244, 251, 257, 260, 263, 270, 270, 276, 276, 282, 285, 288, 295, 319, 323, 324, 324, 327, 337, 346, 347, 352, 360, 369, 372, 380, 384, 406, 427, 432, 442, 445, 558, 565], "q = (1/2, 0, 1/2)": [-145, -145, -50, -50, -31, -31, 36, 36, 42, 42, 62, 62, 77, 77, 88, 88, 96, 96, 103, 103, 113, 113, 117, 117, 121, 121, 127, 127, 142, 142, 148, 148, 158, 158, 162, 162, 174, 174, 192, 192, 202, 202, 208, 208, 214, 214, 236, 236, 245, 245, 248, 248, 255, 255, 267, 267, 273, 273, 280, 280, 285, 285, 309, 309, 314, 314, 333, 333, 340, 340, 352, 352, 372, 372, 380, 380, 386, 386, 432, 432, 442, 442, 562, 562]}, "dispersion_cm-1": {"(ζ, 0, 0)": {"ζ = 0": [-195, -73, -62, -57, -37, 0, 0, 0, 15, 18, 69, 71, 77, 85, 87, 90, 94, 98, 104, 111, 115, 124, 126, 128, 129, 132, 132, 135, 139, 139, 140, 142, 156, 157, 161, 162, 169, 174, 180, 182, 189, 206, 212, 213, 223, 224, 232, 236, 238, 249, 251, 252, 252, 262, 263, 273, 275, 278, 280, 281, 281, 287, 311, 314, 321, 324, 330, 334, 334, 342, 346, 351, 361, 366, 370, 372, 401, 404, 420, 433, 442, 467, 563, 574], "ζ = 1/2*": [-147, -97, -54, -54, -47, -43, 30, 35, 40, 40, 60, 62, 82, 83, 87, 92, 95, 101, 102, 107, 110, 113, 114, 119, 121, 122, 127, 130, 141, 142, 147, 155, 157, 157, 158, 162, 167, 182, 188, 194, 196, 206, 208, 214, 216, 226, 227, 230, 235, 238, 248, 253, 255, 261, 264, 268, 269, 270, 279, 282, 286, 287, 297, 310, 322, 324, 332, 334, 334, 337, 356, 362, 363, 375, 378, 381, 382, 395, 432, 434, 439, 444, 559, 565], "ζ = 1": [-176, -61, -59, -52, -32, 44, 45, 61, 63, 64, 65, 81, 81, 83, 87, 92, 95, 98, 103, 107, 108, 124, 125, 127, 130, 134, 135, 141, 142, 146, 152, 158, 159, 161, 173, 176, 186, 187, 189, 189, 191, 195, 196, 216, 218, 223, 228, 234, 242, 242, 243, 244, 245, 258, 264, 267, 267, 270, 273, 280, 281, 288, 296, 309, 310, 316, 321, 329, 337, 340, 342, 364, 369, 373, 375, 396, 401, 406, 423, 430, 442, 471, 555, 558]}, "(0, ζ, 0)": {"ζ = 0": [-195, -73, -62, -57, -37, 0, 0, 0, 15, 18, 69, 71, 77, 85, 87, 90, 94, 98, 104, 111, 115, 124, 126, 128, 129, 132, 132, 135, 139, 139, 140, 142, 156, 157, 161, 162, 169, 174, 180, 182, 189, 206, 212, 213, 223, 224, 232, 236, 238, 249, 251, 252, 252, 262, 263, 273, 275, 278, 280, 281, 281, 287, 311, 314, 321, 324, 330, 334, 334, 342, 346, 351, 361, 366, 370, 372, 401, 404, 420, 433, 442, 467, 563, 574], "ζ = 1/6*": [-196, -64, -59, -36, -29, -15, 16, 18, 20, 31, 34, 65, 77, 83, 88, 89, 92, 102, 107, 112, 114, 123, 127, 130, 130, 132, 133, 136, 136, 140, 142, 143, 156, 157, 158, 164, 168, 173, 179, 183, 189, 204, 211, 212, 222, 223, 232, 236, 239, 248, 250, 252, 254, 263, 265, 271, 276, 276, 279, 280, 282, 286, 308, 315, 319, 324, 331, 334, 335, 345, 345, 351, 358, 367, 368, 379, 400, 400, 423, 437, 441, 465, 562, 573], "ζ = 1/2*": [-160, -151, -65, -64, 25, 33, 38, 47, 56, 58, 68, 80, 81, 81, 84, 86, 95, 101, 108, 110, 115, 125, 128, 129, 130, 134, 136, 140, 141, 145, 155, 157, 160, 161, 163, 164, 166, 169, 188, 189, 190, 201, 201, 204, 221, 224, 225, 230, 240, 248, 251, 253, 260, 262, 265, 265, 269, 273, 274, 277, 280, 285, 297, 303, 317, 326, 331, 334, 337, 337, 349, 354, 364, 369, 383, 384, 392, 395, 433, 434, 451, 455, 559, 567], "ζ = 1": [-176, -61, -59, -52, -32, 44, 45, 61, 63, 64, 65, 81, 81, 83, 87, 92, 95, 98, 103, 107, 108, 124, 125, 127, 130, 134, 135, 141, 142, 146, 152, 158, 159, 161, 173, 176, 186, 187, 189, 189, 191, 195, 196, 216, 218, 223, 228, 234, 242, 242, 243, 244, 245, 258, 264, 267, 267, 270, 273, 280, 281, 288, 296, 309, 310, 316, 321, 329, 337, 340, 342, 364, 369, 373, 375, 396, 401, 406, 423, 430, 442, 471, 555, 558]}, "(0, 0, ζ)": {"ζ = 0": [-195, -73, -62, -57, -37, 0, 0, 0, 15, 18, 69, 71, 77, 85, 87, 90, 94, 98, 104, 111, 115, 124, 126, 128, 129, 132, 132, 135, 139, 139, 140, 142, 156, 157, 161, 162, 169, 174, 180, 182, 189, 206, 212, 213, 223, 224, 232, 236, 238, 249, 251, 252, 252, 262, 263, 273, 275, 278, 280, 281, 281, 287, 311, 314, 321, 324, 330, 334, 334, 342, 346, 351, 361, 366, 370, 372, 401, 404, 420, 433, 442, 467, 563, 574], "ζ = 1/2*": [-178, -61, -59, -55, -42, -33, 51, 53, 54, 56, 61, 64, 71, 73, 76, 91, 91, 99, 102, 107, 108, 119, 121, 121, 129, 129, 131, 132, 143, 145, 155, 155, 157, 160, 166, 166, 173, 175, 181, 184, 192, 204, 205, 213, 226, 227, 233, 233, 236, 247, 247, 254, 254, 258, 262, 264, 267, 274, 275, 276, 283, 288, 307, 310, 319, 320, 325, 331, 333, 339, 347, 354, 364, 369, 369, 389, 395, 407, 421, 431, 440, 471, 560, 564], "ζ = 1": [-176, -61, -59, -52, -32, 44, 45, 61, 63, 64, 65, 81, 81, 83, 87, 92, 95, 98, 103, 107, 108, 124, 125, 127, 130, 134, 135, 141, 142, 146, 152, 158, 159, 161, 173, 176, 186, 187, 189, 189, 191, 195, 196, 216, 218, 223, 228, 234, 242, 242, 243, 244, 245, 258, 264, 267, 267, 270, 273, 280, 281, 288, 296, 309, 310, 316, 321, 329, 337, 340, 342, 364, 369, 373, 375, 396, 401, 406, 423, 430, 442, 471, 555, 558]}}, "density_of_states": {"bin_width_cm-1": 40, "percent_of_modes": [3, 7, 12, 13, 10, 8, 13, 6, 9, 6, 3, 2, 0, 1, 2], "percent_imaginary": 6.0}, "mean_frequency_cm-1": null, "zero_point_energy_meV_per_atom": null, "vibrational_entropy_J_per_K_mol_atoms": null, "isochoric_heat_capacity_J_per_K_mol_atoms": null}, "structure": {"cell": {"a": 8.164, "b": 10.231, "c": 10.512}, "sites": [["Bi", "8j", 0.1447, 0.316, 0], ["Zr", "4a", 0, 0, 0.25], ["F", "4d", 0.5, 0, 0], ["F", "8j", 0.1299, 0.7153, 0], ["F", "16k", 0.0948, 0.1699, 0.1509], ["F", "16k", 0.1944, 0.0642, 0.363]], "relaxed_in": "r²SCAN", "starting_structure": "a calculated one from the Alexandria database"}, "ground_state": {"method": "r²SCAN", "program": "our DFT code", "energy_above_hull_meV_per_atom": 83, "magnetic_order": "none"}, "notes_on_the_results": {"notes": ["The imaginary modes weren't calculated again with more k-points, although too few can make one where the bands are steep.", "There are imaginary modes at 5 of the 5 wavevectors that were calculated. The lowest calculated mode is 195i cm⁻¹ at Γ. It has 99% of its kinetic energy on F. F moves furthest. So the crystal, as calculated, would distort at 0 K, unless zero-point motion prevents it. Heat can make such a structure stable, which harmonic phonons can't show.", "The sums over the modes don't count as values, since they need every mode to be real. With every imaginary mode, which is 6.0% of all, taken as a real one of the same size, the sums over the zone give a mean frequency of 218 cm⁻¹, a zero-point energy of 40.6 meV per atom, and at 298 K an entropy of 30.2 and a heat capacity of 22.3 J/(K·mol of atoms). The lowest gap in the spectrum runs from 407 to 420 cm⁻¹.", "It's calculated as a metal, without LO–TO splitting, so if the real crystal has a gap, the top of each band of modes may be too low.", "The remaining notes are on the crystal's structure and ground state.", "The ground state's Fermi level lies about 0.6 eV below a gap of about 4.4 eV, with 2 holes between them for every 28 atoms.", "By the formula's charges, its Bi has a partly filled s shell, so in the real crystal those ions may split into two valences and open a gap. In our tests BaBiO₃, SrBiO₃ and BiO₂ were metals with one Bi site, but had gaps in lower forms with two."]}, "run_times": {"this_property": ["Our DFT code, r²SCAN single point, 108 runs: from 25 s (28 atoms, 128 k-points) to 5.5 min (56 atoms, 64 k-points) on 16 vCPUs, summing to 4.1 h.", "phonopy, phonon spectrum and thermal properties from given force constants (28 atoms): 3 s on 4 vCPUs (AMD EPYC).", "phonopy, phonon density of states from given force constants (28 atoms): 2 s on 4 vCPUs (AMD EPYC).", "phonopy, phonon dispersion from given force constants (28 atoms): 2 s on 4 vCPUs (AMD EPYC).", "Together these used 65 vCPU-hours."]}}